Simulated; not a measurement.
{"formula": "MgHg3Te4", "space_group": "I-42m", "property": "shifts of the vibrations at Γ with pressure", "method": {"name": "harmonic modes at Γ, from force constants by displacements in r²SCAN+rVV10, in cells with 2% less and more volume, with the shape and atoms relaxed", "program": "The DFT code, with our own scripts for the modes and their slopes", "known_error": "In our tests on 14 insulators without moments, half of 62 measured slopes, all under 10 cm⁻¹ per GPa, were met within 0.4, and nine in ten within 1.1."}, "notes": ["A Grüneisen parameter is −d ln ν/d ln V, and a slope is that times the frequency over the bulk modulus, both at zero pressure and 0 K.", "Under 50 cm⁻¹ neither a Grüneisen parameter nor a slope counts as a value, since a small error in the forces can change them much.", "In our tests, two codes' Grüneisen parameters differed by up to 0.15 for lines above 170 cm⁻¹, and mostly by up to 0.4 for those from 90 to 150, and none under 90 was compared. For a line near 90 cm⁻¹ that pressure softens fast, they were −5.9 and −4.4.", "Polar modes are taken at their transverse frequencies.", "The values leave out spin–orbit coupling.", "The remaining notes are on the crystal's structure and ground state.", "The ground state's two gaps alone don't show whether spin–orbit coupling has inverted the bands.", "With spin–orbit coupling a gap in r²SCAN+rVV10 is usually too narrow, unless the bands are inverted, so it needn't be nearer the real one than the gap without."], "caution": "Some of these results are doubtful; see the notes after them.", "structure": {"cell": {"a": 6.502, "c": 13.008}, "sites": [["Mg", "2a", 0, 0, 0], ["Hg", "2b", 0, 0, 0.5], ["Hg", "4d", 0, 0.5, 0.25], ["Te", "8i", 0.2471, 0.2471, 0.1236]], "relaxed_in": "r²SCAN+rVV10", "starting_structure": "a calculated one from the Alexandria database"}, "values": {"highest_mode_slope_cm-1_per_GPa": 10.9, "highest_mode_gruneisen_parameter": 1.81, "least_gruneisen_parameter_of_modes_from_50_cm-1": 1.5, "modes": [{"frequency_cm-1": 17, "symmetry": "E", "allowed_in": "Raman and infrared", "gruneisen_parameter": null, "slope_cm-1_per_GPa": null, "kinetic_energy_and_motion": "Hg 74%, Te 25%"}, {"frequency_cm-1": 21, "symmetry": "B1", "allowed_in": "Raman", "gruneisen_parameter": null, "slope_cm-1_per_GPa": null, "kinetic_energy_and_motion": "Hg 82%, Te 18%"}, {"frequency_cm-1": 36, "symmetry": "B2", "allowed_in": "Raman and infrared", "gruneisen_parameter": null, "slope_cm-1_per_GPa": null, "kinetic_energy_and_motion": "Hg 58%, Te 35%"}, {"frequency_cm-1": 37, "symmetry": "E", "allowed_in": "Raman and infrared", "gruneisen_parameter": null, "slope_cm-1_per_GPa": null, "kinetic_energy_and_motion": "Hg 61%, Te 34%"}, {"frequency_cm-1": 96, "symmetry": "E", "allowed_in": "Raman and infrared", "gruneisen_parameter": 1.7, "slope_cm-1_per_GPa": 3.9, "kinetic_energy_and_motion": "Hg 65%, Te 32%; stretches Hg–Te"}, {"frequency_cm-1": 101, "symmetry": "B2", "allowed_in": "Raman and infrared", "gruneisen_parameter": 1.7, "slope_cm-1_per_GPa": 4.2, "kinetic_energy_and_motion": "Hg 65%, Te 34%; stretches Hg–Te"}, {"frequency_cm-1": 120, "symmetry": "A1", "allowed_in": "Raman", "gruneisen_parameter": 1.5, "slope_cm-1_per_GPa": 4.2, "kinetic_energy_and_motion": "Te 100%"}, {"frequency_cm-1": 121, "symmetry": "E", "allowed_in": "Raman and infrared", "gruneisen_parameter": 1.9, "slope_cm-1_per_GPa": 5.4, "kinetic_energy_and_motion": "Te 72%, Hg 27%; stretches Hg–Te"}, {"frequency_cm-1": 121, "symmetry": "A2", "allowed_in": "neither Raman nor infrared", "gruneisen_parameter": 1.6, "slope_cm-1_per_GPa": 4.7, "kinetic_energy_and_motion": "Te 100%; stretches Hg–Te"}, {"frequency_cm-1": 126, "symmetry": "B2", "allowed_in": "Raman and infrared", "gruneisen_parameter": 1.6, "slope_cm-1_per_GPa": 4.8, "kinetic_energy_and_motion": "Te 73%, Hg 24%; stretches Hg–Te"}, {"frequency_cm-1": 128, "symmetry": "A1", "allowed_in": "Raman", "gruneisen_parameter": 1.5, "slope_cm-1_per_GPa": 4.6, "kinetic_energy_and_motion": "Te 100%"}, {"frequency_cm-1": 133, "symmetry": "E", "allowed_in": "Raman and infrared", "gruneisen_parameter": 1.9, "slope_cm-1_per_GPa": 6.1, "kinetic_energy_and_motion": "Te 80%, Hg 20%; stretches Hg–Te"}, {"frequency_cm-1": 142, "symmetry": "B1", "allowed_in": "Raman", "gruneisen_parameter": 1.8, "slope_cm-1_per_GPa": 6.1, "kinetic_energy_and_motion": "Te 82%, Hg 18%; stretches Hg–Te"}, {"frequency_cm-1": 246, "symmetry": "E", "allowed_in": "Raman and infrared", "gruneisen_parameter": 1.86, "slope_cm-1_per_GPa": 10.9, "kinetic_energy_and_motion": "Mg 87%; stretches Mg–Te"}, {"frequency_cm-1": 251, "symmetry": "B2", "allowed_in": "Raman and infrared", "gruneisen_parameter": 1.81, "slope_cm-1_per_GPa": 10.9, "kinetic_energy_and_motion": "Mg 87%; stretches Mg–Te"}], "bulk_modulus_GPa": 42, "percent_change_of_axes_for_1_percent_of_volume": {"a": 0.34, "c": 0.33}}, "ground_state": {"method": "r²SCAN+rVV10", "program": "dft", "energy_above_hull_meV_per_atom": 13, "magnetic_order": "none"}, "notes_on_the_results": {"notes": ["The lowest frequency is too near zero to tell whether the crystal would distort, since for such a vibration a real one under 20 cm⁻¹ can't be told from an imaginary one.", "A separate calculation of its harmonic spectrum, by frozen waves, found no imaginary mode at its own wavevectors.", "The remaining notes are on the crystal's structure and ground state.", "In r²SCAN+rVV10, a gap as narrow as this crystal's is often half the real one, or less."]}, "run_times": {"this_property": ["r²SCAN+rVV10 relaxation in a fixed cell, 5 runs (8 atoms, 147 k-points): from 8 s to 10 s (both of those: 1 step) on 16 vCPUs (AMD EPYC), summing to 46 s.", "r²SCAN+rVV10 finite-difference Γ-point phonons with their ground state, 4 runs (8 atoms): from 1.8 min (147 k-points) to 6.2 min (600 k-points) on 16 vCPUs, summing to 14 min.", "Together these used 3.8 vCPU-hours."]}}